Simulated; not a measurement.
{"reaction": "AlEt3(CO) → AlEt3 + CO", "what": "Loss of CO from carbonyltriethylaluminium as a neutral molecule, in the gas", "ligands": {"Et": "ethyl", "CO": "carbonyl"}, "about": "Each species is calculated as one uncharged molecule in vacuum, in its lowest form found, whatever its form in a real solid, liquid or vapour. Molecules are chosen to fill series, and some have never been made.", "series": ["Loss of L from AlEt3L as a neutral molecule, in the gas", "Loss of CO from Al(CO)Z3 as a neutral molecule, in the gas"], "method": {"program": "The DFT code, in Gaussian basis sets, with all electrons and scalar relativity (X2C).", "structures": "Shapes, conformers and spins were searched with the learned potential OrbMol-v2. The lowest few of each spin were then relaxed in PBE0-D3(BJ), which also gave the harmonic vibrations. That used x2c-TZVPPall on C and H, and the energies' basis on other atoms.", "energies": "Single points on those structures, each with a search for lower electronic states, in x2c-TZVPPall (quadruple zeta from K on) with added diffuse functions, and with no counterpoise correction. Open shells are unrestricted, and so is a singlet where that lowers it. Each species has the spin that is lowest in ωB97M-V, which is the main method. ωB97M(2) is a double hybrid.", "CCSD(T)": "On restricted Hartree–Fock orbitals, in x2c-TZVPPall, plus MP2's change on going to x2c-QZVPPall with added diffuse functions. Hf to Hg instead have cc-pwCVTZ-PP and cc-pwCVQZ-PP, with core potentials. The valence is correlated, with any shells just under it, and the rest is frozen. It isn't extrapolated to a complete basis.", "thermal_terms": "An ideal gas at 1 bar, of rigid rotors with PBE0-D3(BJ)'s unscaled harmonic vibrations. The entropy of modes under about 100 cm⁻¹ is damped by Grimme's formula. Only one conformer counts, so entropies and free energies of floppy molecules are rough. All the methods share these terms, and the spin–orbit shift.", "charges_and_bond_orders": "Intrinsic charges and spin populations come from the DFT code's own form of intrinsic atomic orbitals, and bond orders are Wiberg–Mayer indices in similar orbitals.", "spin_orbit_coupling": "Only degenerate radicals' first-order lowering is counted, from their PBE0 orbitals, or for a free atom from the DFT code's built-in PBE atom."}, "check_against_measurements": "On 25 measured binding enthalpies of neutral ligands (mostly CO on transition metals, and amines and ethers on group 13), ωB97M-V is off by a mean of 13 kJ/mol (12%), and misses the marks that were set beforehand. Its changes between like molecules are 52% off, and 23 of the 27 clear ones have the right sign. The other methods' mean errors are PBE0-D3(BJ) 14% (a miss), r²SCAN-D4 17% (a miss), ωB97M(2) 27% (a miss), CCSD(T) 9.9% on 18. CCSD(T)'s leaves out 2 cases with a free Cu atom or opposed spins, withheld by a rule made after this check showed that such values can be far off.", "check_of_the_search": "Of 139 random reactions that were searched again, with 2.5 times the effort and other random starts, 0 of 263 species and 2 of 32 saddles came out over 4 kJ/mol lower. The largest fall in a barrier was 41 kJ/mol (13%). The reaction enthalpies moved by a mean of 0.1 kJ/mol (0.04%). That leaves out 1 whose repeat hadn't ended.", "products_less_reactants": {"enthalpy_at_298_K_kJ_per_mol": {"ωB97M-V": 29.1, "PBE0-D3(BJ)": 39.5, "r²SCAN-D4": 44.0, "ωB97M(2)": 30.2, "CCSD(T)": 29.5}, "agreement": "The 5 values agree on its sign. They span 15 kJ/mol, or 51% of ωB97M-V's.", "its_parts_kJ_per_mol": {"ωB97M-V electronic energy": 34.4, "spin–orbit shift": 0.0, "PBE0-D3(BJ) zero-point energy": -6.4, "heating to 298 K": 1.1}, "PBE0-D3(BJ)_entropy_at_298_K_J_per_mol_K": 138, "ωB97M-V_Gibbs_energy_at_1_bar_kJ_per_mol": {"298 K": -12, "500 K": -41, "700 K": -70}, "D3(BJ)_dispersion's_part_of_PBE0's_value_kJ_per_mol": 9.9}, "the_broken_bond_in_PBE0-D3(BJ)": {"ligand": "CO", "distances_Å": {"Al–C": 2.194}, "bond_order": 0.49, "relaxed_force_constant_N_per_m": 45, "ligand's_intrinsic_charge_e": 0.21, "ligand's_Bader_charge_e": -0.06, "electronic_energy_to_part_the_unrelaxed_fragments_kJ_per_mol": 52, "their_relaxation_afterwards_kJ_per_mol": {"the rest": -8, "the ligand": 0}}, "ceilings_on_the_rate": {"method": "A rough ceiling, as no path was searched: the equilibrium constant, times the rate at which the two products would rejoin if every collision of hard spheres 5 Å across did so, and at most kT/h. A barrier to rejoining, a change of spin or the need to line up makes the real rate lower, perhaps by powers of ten. It's the forward rate alone, in the high-pressure limit, so a small molecule at a reactor's pressure can be far slower, and a surface far faster. The rates aren't checked against measurements, and an error of 10 kJ/mol changes one 8-fold at 300 °C. The methods share their entropies, whose error can be tenfold too, and isn't in the spread.", "200 °C": {"log10_of_the_rate_per_s": {"ωB97M-V": 13.0, "PBE0-D3(BJ)": 12.9, "r²SCAN-D4": 12.4, "ωB97M(2)": 13.0, "CCSD(T)": 13.0}, "spread_across_methods_in_powers_of_ten": 0.6, "at the cap that kT/h sets": ["ωB97M-V", "ωB97M(2)", "CCSD(T)"]}, "300 °C": "In every method it's at the cap that kT/h sets, 10^13.1 per s, so the energies don't limit it.", "400 °C": "In every method it's at the cap that kT/h sets, 10^13.1 per s, so the energies don't limit it."}, "species": [{"species": "AlEt3(CO)", "name": "carbonyltriethylaluminium", "formula": "C7H15AlO", "spin": "singlet", "starts_relaxed": {"by the learned potential": 48, "by DFT, until clearly higher": 4}, "in_PBE0-D3(BJ)": {"bonds_to_the_centre": [{"ligand": "Et", "count": 3, "distances_Å": {"Al–C": 1.982}, "bond_order": 0.78, "relaxed_force_constant_N_per_m": 194, "ligand's_intrinsic_charge_e": -0.38}, {"ligand": "CO", "count": 1, "distances_Å": {"Al–C": 2.194}, "bond_order": 0.49, "relaxed_force_constant_N_per_m": 45, "ligand's_intrinsic_charge_e": 0.21}], "angles_degrees": {"C–Al–C": [96, 119]}, "centre's_charge_e": {"intrinsic": 0.92, "Bader": 2.31}, "dipole_moment_D": 1.25, "highest_filled_level_eV": -6.78, "orbital_gap_eV": 4.88, "zero_point_energy_kJ_per_mol": 526.3, "entropy_at_298_K_J_per_mol_K": 497, "strongest_harmonic_infrared_bands_[cm⁻¹,km/mol]": [[646, 154], [2250, 251], [3021, 144], [3077, 141], [3098, 110]], "atoms_Å": "Al 0.000 0.000 0.000; C -1.529 -2.447 -0.747; C -0.369 -1.551 -1.178; H -1.388 -2.827 0.268; H -2.482 -1.909 -0.748; H -1.657 -3.315 -1.400; H -0.517 -1.210 -2.209; H 0.556 -2.141 -1.212; C -0.273 1.098 2.756; C -0.273 -0.202 1.953; H -1.096 1.757 2.463; H 0.649 1.665 2.602; H -0.373 0.931 3.832; H 0.537 -0.853 2.311; H -1.190 -0.769 2.150; C 1.125 1.733 -2.151; C 1.206 1.431 -0.656; H 1.850 2.488 -2.470; H 0.137 2.105 -2.439; H 1.306 0.839 -2.753; H 2.227 1.112 -0.403; H 1.052 2.348 -0.075; C -1.875 1.067 -0.399; O -2.833 1.611 -0.603"}}, {"species": "AlEt3", "name": "triethylaluminium", "formula": "C6H15Al", "spin": "singlet", "starts_relaxed": {"by the learned potential": 32, "by DFT, until clearly higher": 3}, "in_PBE0-D3(BJ)": {"bonds_to_the_centre": [{"ligand": "Et", "count": 3, "distances_Å": {"Al–C": 1.967}, "bond_order": 0.82, "relaxed_force_constant_N_per_m": 216, "ligand's_intrinsic_charge_e": -0.37}], "angles_degrees": {"C–Al–C": [120]}, "centre's_charge_e": {"intrinsic": 1.12, "Bader": 2.27}, "dipole_moment_D": 0.02, "highest_filled_level_eV": -6.91, "orbital_gap_eV": 6.44, "zero_point_energy_kJ_per_mol": 506.6, "entropy_at_298_K_J_per_mol_K": 437, "strongest_harmonic_infrared_bands_[cm⁻¹,km/mol]": [[652, 193], [3007, 70], [3030, 155], [3090, 109], [3102, 104]], "atoms_Å": "Al 0.000 0.000 0.000; C 2.726 -1.173 0.277; C 1.542 -1.016 -0.677; H 3.141 -0.205 0.565; H 2.434 -1.675 1.203; H 3.542 -1.755 -0.160; H 1.177 -2.004 -0.990; H 1.870 -0.548 -1.614; C -1.163 1.589 2.236; C 0.007 0.689 1.842; H -1.109 1.916 3.279; H -2.123 1.083 2.108; H -1.203 2.491 1.620; H 0.057 -0.178 2.516; H 0.959 1.208 2.010; C -1.438 -0.164 -2.606; C -1.563 0.302 -1.155; H -1.220 -1.233 -2.669; H -2.350 0.013 -3.183; H -0.625 0.350 -3.125; H -2.421 -0.189 -0.676; H -1.816 1.369 -1.119"}}, {"species": "CO", "name": "carbon monoxide", "formula": "CO", "smiles": "[C-]#[O+]", "spin": "singlet"}], "run_times": ["search over shapes, conformers and spins, with the learned potential OrbMol-v2, 3 runs (2 to 24 atoms): 11 to 311 s each on 4 vCPUs (AMD EPYC, Intel Xeon).", "PBE0-D3(BJ) relaxations and vibrations, in the DFT code, 2 runs (22 to 24 atoms): 84 to 332 s each on 8 vCPUs (AMD EPYC).", "single points in four functionals, with PBE0's charges and bond orders, in the DFT code, 2 runs (22 to 24 atoms): 69 to 107 s each on 8 vCPUs (AMD EPYC).", "PBE0-D3(BJ) relaxations and vibrations, in the DFT code (2 atoms): 6 s on 4 vCPUs (AMD EPYC).", "single points in four functionals, with PBE0's charges and bond orders, in the DFT code (2 atoms): 9 s on 4 vCPUs (AMD EPYC).", "CCSD(T) in a triple-zeta basis, and MP2 in a quadruple-zeta one, in the DFT code (24 atoms): 430 s on 32 vCPUs (AMD EPYC).", "CCSD(T) in a triple-zeta basis, and MP2 in a quadruple-zeta one, in the DFT code (22 atoms): 281 s on 16 vCPUs (AMD EPYC).", "CCSD(T) in a triple-zeta basis, and MP2 in a quadruple-zeta one, in the DFT code (2 atoms): 3 s on 4 vCPUs (AMD EPYC).", "PBE0-D3(BJ) single points of the two unrelaxed fragments, in the DFT code (22 atoms): 8 s on 8 vCPUs (AMD EPYC)."]}